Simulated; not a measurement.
{"formula": "Sc2Cu2Bi", "space_group": "P4/mbm", "property": "Bader charges", "method": {"name": "r²SCAN, with Bader's analysis of the density", "program": "our DFT code", "known_error": "In our tests on over 100 crystals, our DFT code's and VASP's mean charges of an element differed by 0.01 e in the median, and by about 0.3 e at most, in perchlorates, where our DFT code's match a calculation with all the electrons."}, "notes": ["A Bader charge is not an oxidation state: in a salt it's usually smaller, and in an alloy it also counts how the atoms share the space.", "Our own script averages the atoms' charges, and gives any maximum of the density on a bond between two like atoms of a non-metal or metalloid to those atoms.", "Electrons between the atoms, as in an electride, count as an atom's unless the density has a maximum there.", "The values leave out spin–orbit coupling."], "structure": {"cell": {"a": 6.978, "c": 3.886}, "sites": [["Sc", "4g", 0.1648, 0.6648, 0], ["Cu", "4h", 0.3791, 0.8791, 0.5], ["Bi", "2b", 0, 0, 0.5]], "relaxed_in": "r²SCAN", "starting_structure": "a calculated one from the Alexandria database"}, "values": {"mean_charges_e": {"Sc": 1.52, "Cu": -1.07, "Bi": -0.9}, "mean_basin_volumes_Å3": {"Sc": 12.2, "Cu": 19.8, "Bi": 30.7}}, "ground_state": {"method": "r²SCAN", "program": "our DFT code", "energy_above_hull_meV_per_atom": 104, "magnetic_order": "none"}, "run_times": {"this_property": ["Our DFT code, r²SCAN single point with Bader charges (10 atoms, 450 k-points): 22 s on 4 vCPUs (AMD EPYC)."]}}